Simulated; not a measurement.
{"material": "amorphous Al₂Sn₂O₇ on GaN", "family": "amorphous insulators on GaN and silicon carbide", "design": {"channel": "GaN", "host": "Al", "guest": "Sn", "share": 0.5, "nitrogen": 0}, "what": "one cell of amorphous Al₂Sn₂O₇", "formula": "Al22Sn22O77", "method": "Quenched from the melt with the learned potential PET-MAD, which also gave the vibrations, and relaxed with its cell in r²SCAN (our DFT code). The gap with vibrations is from one snapshot, so its difference from the gap at rest is noisy. A gap is at Γ. It passes over one filled level for every 20 anions, and up to as many empty ones that are spread over fewer than ten atoms. The optical permittivity is from r²SCAN in VASP.", "check_against_measurements": {"summary": "Barriers for holes were compared with 18 photoemission values from three groups, mostly of simple oxides on GaN. A change of insulator within one group's values was 0.63 eV off, against 1.03 eV for predicting no change, but among the metal oxides alone it was hardly better than predicting no change. Barriers for electrons failed the same check (1.6 eV off, no better than no change), and oxynitrides, the interface's own dipole and the other properties are unchecked.", "properties": {"barrier for holes": {"bar": "missed, with an error in a change of 0.63 eV, where 0.5 was allowed and predicting no change gives 1.03", "least_change_taken_as_resolved": "0.65 eV"}}, "failed": {"barrier for electrons": "an error in a change of 1.63 eV, against a bar of 0.50 and 1.60 for predicting no change"}}, "known_limit": "Against 12 measured cases on GaN and SiC, ten of this method's conduction edges were within about 0.8 eV, as often high as low. MgO's was about 3 eV too low, and that of an oxide of Al and Ti 1.5 eV too high. So a change in the barrier for electrons between insulators was no better than predicting none.", "caveats": ["By our own rule, a cell is partly crystallised if its cations' strongest Bragg peak is over half a perfect crystal's. Glassy ones have 0.15 to 0.4 of it, and some lie between.", "The hybrid's gaps of these glasses can miss those of real films by about 2 eV either way. Silica's is 9.9 eV against a measured 8.9 (Afanas'ev and Stesmans, 2000), and MgO's barriers on GaN are 2.3 eV for holes and 0.1 for electrons, against a measured 1.2 and 2.8 (Supardan and colleagues, 2019)."], "quench_ps": 13.8, "partly_crystallised": false, "density_g_cm3": 4.749, "optical_permittivity_zz": 3.348, "gap_ev": {"r2scan": 2.099, "hse06": 3.14, "dielectric_dependent_pbe0": 4.349, "dielectric_dependent_pbe0_with_vibrations": 4.216}, "cations": {"Al": {"anions_around": 4.545, "median_bond_angstrom": 1.807}, "Sn": {"anions_around": 5.682, "median_bond_angstrom": 2.068}}, "largest_force_left_ev_angstrom": 0.048, "structure_from_learned_potential": {"lattice_angstrom": [[11.569, 0.0, 0.0], [0.0, 11.569, 0.0], [0.0, 0.0, 11.569]], "sites_fractional": [["O", 0.6679, 0.0916, 0.2058], ["Al", 0.5626, 0.5069, 0.4902], ["O", 0.856, 0.7423, 0.5057], ["O", 0.2908, 0.5949, 0.1474], ["Al", 0.5708, 0.6397, 0.9664], ["O", 0.2976, 0.6002, 0.5621], ["Al", 0.1619, 0.3305, 0.9723], ["O", 0.9778, 0.9656, 0.4946], ["O", 0.0516, 0.191, 0.4836], ["Al", 0.3746, 0.7132, 0.4798], ["O", 0.4182, 0.0039, 0.6542], ["O", 0.5186, 0.1808, 0.4581], ["O", 0.909, 0.4055, 0.6113], ["O", 0.7915, 0.0928, 0.4958], ["O", 0.5379, 0.6544, 0.1063], ["O", 0.6683, 0.346, 0.617], ["O", 0.2205, 0.8803, 0.2162], ["O", 0.0257, 0.6861, 0.1109], ["Sn", 0.448, 0.6445, 0.246], ["Sn", 0.1546, 0.0582, 0.9478], ["O", 0.4453, 0.7476, 0.6223], ["O", 0.0703, 0.5515, 0.7268], ["O", 0.2062, 0.7529, 0.0063], ["O", 0.258, 0.6933, 0.7666], ["O", 0.8196, 0.2875, 0.3965], ["Al", 0.4542, 0.1404, 0.5929], ["Sn", 0.5759, 0.9547, 0.296], ["O", 0.7037, 0.5496, 0.9677], ["Al", 0.0542, 0.5321, 0.3578], ["Al", 0.2832, 0.4628, 0.4992], ["O", 0.7135, 0.5304, 0.4697], ["Sn", 0.2551, 0.4323, 0.2125], ["O", 0.4428, 0.6399, 0.8804], ["Al", 0.1744, 0.1061, 0.5036], ["Sn", 0.8639, 0.5755, 0.5298], ["O", 0.1925, 0.3831, 0.594], ["O", 0.9574, 0.6065, 0.9249], ["Sn", 0.0179, 0.9296, 0.665], ["O", 0.3025, 0.7075, 0.3387], ["Sn", 0.4017, 0.6048, 0.7113], ["O", 0.4623, 0.8844, 0.875], ["O", 0.1077, 0.4707, 0.9911], ["O", 0.1568, 0.1375, 0.1655], ["Sn", 0.624, 0.1655, 0.823], ["O", 0.895, 0.4235, 0.0735], ["Sn", 0.0376, 0.7882, 0.9653], ["O", 0.9149, 0.3839, 0.8521], ["Al", 0.5982, 0.8729, 0.8181], ["O", 0.5475, 0.1614, 0.9702], ["Al", 0.9182, 0.1605, 0.4239], ["Sn", 0.1796, 0.715, 0.1983], ["O", 0.465, 0.8279, 0.2572], ["O", 0.9679, 0.8887, 0.261], ["O", 0.638, 0.3539, 0.8241], ["O", 0.7256, 0.8791, 0.2513], ["Sn", 0.2788, 0.2927, 0.7177], ["Al", 0.1233, 0.6926, 0.6942], ["O", 0.0897, 0.7845, 0.577], ["O", 0.0609, 0.9452, 0.0442], ["O", 0.8651, 0.8261, 0.9322], ["O", 0.1657, 0.0131, 0.6288], ["O", 0.2996, 0.2718, 0.299], ["O", 0.854, 0.0757, 0.0377], ["Al", 0.5312, 0.383, 0.7093], ["Sn", 0.8483, 0.001, 0.8706], ["O", 0.7062, 0.4814, 0.2179], ["O", 0.0425, 0.5557, 0.5144], ["O", 0.2324, 0.9278, 0.8389], ["Sn", 0.8264, 0.003, 0.1979], ["O", 0.4664, 0.2391, 0.7129], ["O", 0.0812, 0.4843, 0.21], ["Al", 0.0397, 0.4814, 0.8561], ["Sn", 0.684, 0.23, 0.4913], ["Al", 0.6128, 0.1939, 0.1007], ["O", 0.425, 0.4644, 0.2562], ["O", 0.9378, 0.108, 0.2789], ["O", 0.6163, 0.3714, 0.3928], ["O", 0.384, 0.4311, 0.7531], ["O", 0.3124, 0.0694, 0.0166], ["O", 0.0395, 0.7872, 0.7868], ["O", 0.5474, 0.526, 0.6471], ["Al", 0.3321, 0.9086, 0.3252], ["Sn", 0.7873, 0.3974, 0.7367], ["O", 0.4135, 0.0369, 0.2745], ["Al", 0.0575, 0.4456, 0.6154], ["Sn", 0.0952, 0.0059, 0.2434], ["O", 0.2037, 0.0128, 0.3844], ["O", 0.3835, 0.8696, 0.4655], ["O", 0.2009, 0.4743, 0.3763], ["Sn", 0.3308, 0.1587, 0.1606], ["O", 0.0156, 0.0245, 0.8261], ["O", 0.0711, 0.6875, 0.3356], ["O", 0.8005, 0.576, 0.7184], ["O", 0.6026, 0.9518, 0.4725], ["O", 0.6231, 0.8833, 0.6694], ["O", 0.4251, 0.4077, 0.4931], ["O", 0.272, 0.3221, 0.0745], ["O", 0.6512, 0.7411, 0.8763], ["Al", 0.7161, 0.9866, 0.5941], ["Al", 0.0053, 0.5314, 0.0855], ["Al", 0.2826, 0.0183, 0.7264], ["Sn", 0.8848, 0.2586, 0.9852], ["O", 0.3013, 0.1809, 0.5702], ["O", 0.6335, 0.1154, 0.651], ["O", 0.7251, 0.2933, 0.0592], ["O", 0.9018, 0.5074, 0.3637], ["O", 0.8429, 0.9562, 0.6943], ["O", 0.0556, 0.2179, 0.979], ["O", 0.4975, 0.6291, 0.4184], ["Al", 0.4947, 0.8871, 0.5765], ["Al", 0.7643, 0.4359, 0.3472], ["O", 0.1546, 0.3597, 0.8216], ["O", 0.251, 0.1473, 0.8067], ["Al", 0.7433, 0.4484, 0.0824], ["Sn", 0.8053, 0.6656, 0.8692], ["Sn", 0.4626, 0.3137, 0.3413], ["Sn", 0.9886, 0.8099, 0.425], ["O", 0.4927, 0.2411, 0.1818], ["Sn", 0.3282, 0.7901, 0.8956], ["O", 0.8055, 0.1822, 0.8408], ["O", 0.6761, 0.9936, 0.8696]]}, "structure_after_r2scan": {"lattice_angstrom": [[11.523, 0.117, -0.068], [0.117, 11.57, 0.157], [-0.068, 0.157, 11.641]], "sites_fractional": [["O", 0.6668, 0.0902, 0.2047], ["Al", 0.5614, 0.5025, 0.4898], ["O", 0.8511, 0.744, 0.4981], ["O", 0.2859, 0.5994, 0.1545], ["Al", 0.5717, 0.6393, 0.9675], ["O", 0.299, 0.6009, 0.5607], ["Al", 0.1634, 0.3262, 0.9761], ["O", 0.9734, 0.9672, 0.4895], ["O", 0.0519, 0.1888, 0.4824], ["Al", 0.3768, 0.7133, 0.4788], ["O", 0.4196, 0.9998, 0.6532], ["O", 0.5187, 0.18, 0.4599], ["O", 0.9093, 0.4107, 0.614], ["O", 0.7895, 0.0905, 0.4981], ["O", 0.5298, 0.6569, 0.1034], ["O", 0.6691, 0.3408, 0.6202], ["O", 0.2171, 0.8879, 0.2144], ["O", 0.0257, 0.6863, 0.1063], ["Sn", 0.4458, 0.645, 0.2453], ["Sn", 0.1546, 0.0559, 0.9384], ["O", 0.4508, 0.743, 0.6201], ["O", 0.0707, 0.5524, 0.7281], ["O", 0.2092, 0.7538, 0.0052], ["O", 0.2596, 0.6943, 0.7634], ["O", 0.8206, 0.2866, 0.4019], ["Al", 0.4588, 0.1385, 0.5964], ["Sn", 0.578, 0.9529, 0.2974], ["O", 0.7048, 0.5492, 0.9711], ["Al", 0.053, 0.534, 0.3575], ["Al", 0.2838, 0.4643, 0.5008], ["O", 0.7126, 0.5262, 0.4709], ["Sn", 0.253, 0.434, 0.215], ["O", 0.4456, 0.6361, 0.8779], ["Al", 0.1794, 0.1087, 0.5032], ["Sn", 0.862, 0.5772, 0.5254], ["O", 0.1925, 0.3849, 0.5955], ["O", 0.9577, 0.6043, 0.9239], ["Sn", 0.0167, 0.9324, 0.6608], ["O", 0.3022, 0.7195, 0.3374], ["Sn", 0.4032, 0.6032, 0.7105], ["O", 0.4629, 0.8817, 0.8793], ["O", 0.1074, 0.4667, 0.9923], ["O", 0.1543, 0.1466, 0.1756], ["Sn", 0.6246, 0.1664, 0.8236], ["O", 0.8974, 0.4202, 0.0736], ["Sn", 0.0392, 0.7888, 0.9608], ["O", 0.9143, 0.3834, 0.8523], ["Al", 0.5977, 0.8753, 0.8197], ["O", 0.5482, 0.1648, 0.9696], ["Al", 0.9175, 0.1548, 0.4268], ["Sn", 0.1749, 0.7232, 0.1981], ["O", 0.4702, 0.8264, 0.2568], ["O", 0.972, 0.8922, 0.2584], ["O", 0.6385, 0.3556, 0.8243], ["O", 0.7304, 0.8784, 0.2566], ["Sn", 0.2799, 0.292, 0.72], ["Al", 0.1221, 0.6937, 0.6949], ["O", 0.0852, 0.7851, 0.5761], ["O", 0.0598, 0.9444, 0.032], ["O", 0.8653, 0.8253, 0.9275], ["O", 0.1664, 0.0098, 0.6245], ["O", 0.2995, 0.273, 0.3033], ["O", 0.854, 0.0742, 0.0366], ["Al", 0.531, 0.3809, 0.7094], ["Sn", 0.8508, 0.001, 0.8691], ["O", 0.7078, 0.4775, 0.2185], ["O", 0.042, 0.5595, 0.5135], ["O", 0.2355, 0.927, 0.8361], ["Sn", 0.8267, 0.003, 0.1972], ["O", 0.4676, 0.2368, 0.7159], ["O", 0.0788, 0.4849, 0.2116], ["Al", 0.0393, 0.4793, 0.8567], ["Sn", 0.6841, 0.2296, 0.4946], ["Al", 0.6104, 0.196, 0.1004], ["O", 0.4244, 0.465, 0.2559], ["O", 0.9323, 0.11, 0.2803], ["O", 0.6155, 0.3713, 0.3944], ["O", 0.3839, 0.4295, 0.7515], ["O", 0.3053, 0.0812, 0.0174], ["O", 0.0416, 0.7893, 0.785], ["O", 0.5474, 0.5222, 0.645], ["Al", 0.334, 0.9031, 0.3228], ["Sn", 0.7858, 0.4017, 0.7363], ["O", 0.4131, 0.0341, 0.2725], ["Al", 0.0576, 0.4499, 0.6171], ["Sn", 0.0946, 0.0151, 0.2537], ["O", 0.2069, 0.0127, 0.3884], ["O", 0.3871, 0.869, 0.4645], ["O", 0.2018, 0.4776, 0.3774], ["Sn", 0.328, 0.1611, 0.1641], ["O", 0.015, 0.0295, 0.8162], ["O", 0.0681, 0.6896, 0.3333], ["O", 0.7974, 0.5795, 0.7199], ["O", 0.6047, 0.9486, 0.4733], ["O", 0.6238, 0.8806, 0.6722], ["O", 0.4252, 0.4055, 0.4937], ["O", 0.2732, 0.3251, 0.0798], ["O", 0.6511, 0.7421, 0.8798], ["Al", 0.7147, 0.9838, 0.5952], ["Al", 0.0053, 0.5307, 0.0832], ["Al", 0.2834, 0.0169, 0.7216], ["Sn", 0.8848, 0.2565, 0.985], ["O", 0.303, 0.1802, 0.5742], ["O", 0.6304, 0.1127, 0.6516], ["O", 0.7258, 0.292, 0.0599], ["O", 0.9011, 0.5077, 0.3646], ["O", 0.8424, 0.9543, 0.6937], ["O", 0.0568, 0.2147, 0.9778], ["O", 0.4954, 0.6259, 0.4162], ["Al", 0.4967, 0.884, 0.576], ["Al", 0.7659, 0.4335, 0.3494], ["O", 0.1577, 0.3581, 0.8252], ["O", 0.2488, 0.1431, 0.8005], ["Al", 0.7457, 0.445, 0.0852], ["Sn", 0.8044, 0.6648, 0.8694], ["Sn", 0.4629, 0.3128, 0.3418], ["Sn", 0.9866, 0.8113, 0.4236], ["O", 0.4915, 0.2412, 0.1834], ["Sn", 0.3301, 0.7856, 0.8936], ["O", 0.8058, 0.1821, 0.8404], ["O", 0.6767, 0.9942, 0.868]]}, "run_times": ["r²SCAN and HSE06 on the channel's crystal in our DFT code (4 atoms): 11 s on 16 vCPUs (Intel Xeon).", "melt, quench and vibrations of the glass with PET-MAD, 6 runs (121 atoms): 2,527 to 3,013 s each on 4 vCPUs (AMD EPYC).", "r²SCAN relaxation of the glass in our DFT code, 6 runs (121 atoms): 102 to 208 s each on 16 vCPUs (AMD EPYC, Intel Xeon).", "levels of the glass in our DFT code, once with HSE06 and twice with dielectric-dependent PBE0, 6 runs (121 atoms): 276 to 430 s each on 16 vCPUs (AMD EPYC, Intel Xeon).", "melt and quench of the insulator on the channel with PET-MAD, 10 runs (298 atoms): 1,050 to 1,545 s each on 16 vCPUs (AMD EPYC).", "r²SCAN relaxation of the stack in our DFT code, 10 runs (388 atoms): 325 to 689 s each on 16 vCPUs (AMD EPYC, Intel Xeon)."]}